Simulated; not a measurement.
{"formula": "KF", "space_group": "Fm-3m", "property": "the elastic constants, and the bulk, shear and Young's moduli", "method": {"name": "small strains, starting from the crystal as relaxed in r²SCAN+rVV10", "program": "our DFT code", "run_in": "r²SCAN+rVV10", "as_run": ["Our DFT code strained the relaxed crystal, in r²SCAN+rVV10."], "in_general": "The cell is strained slightly along each independent direction, its atoms are relaxed, and the elastic constants are read from the stresses, in the ground state's own method and magnetic order. The moduli are Hill's means for a dense polycrystal at 0 K. They say how a perfect crystal gives at first, and nothing of when it yields or breaks. Our DFT code, VASP or ABINIT gives the forces and stresses, and our own scripts fit the constants to them. Outside our DFT code they also relax the atoms, and they correct VASP's stress for its cutoff."}, "notes": ["Our DFT code strained the relaxed crystal, in r²SCAN+rVV10."], "values": {"bulk_modulus_in_GPa": 38, "shear_modulus_in_GPa": 19, "Young's_modulus_in_GPa": 48}, "structure": {"cell": {"a": 5.28}, "sites": [["K", "4a", 0, 0, 0], ["F", "4b", 0.5, 0.5, 0.5]], "relaxed_in": "r²SCAN+rVV10", "starting_structure": "a measured one from the Crystallography Open Database"}, "notes_on_the_results": {"notes": ["Elastic constants in GPa (atoms relaxed under strains of about 1%): C₁₁ = 85.6, C₁₂ = 14.1, C₄₄ = 11.7.", "A polycrystal, by Hill's mean: bulk modulus 37.9 GPa, shear modulus 18.7 GPa, Young's modulus 48.1 GPa, Poisson's ratio 0.29."]}, "run_times": {"this_calculation": ["Our DFT code, r²SCAN+rVV10 relaxation in a fixed cell for the elastic constants, 2 runs (2 atoms, 8×8×8 k-mesh, 1 step): 3 s each on 4 vCPUs (Intel Xeon)."]}}